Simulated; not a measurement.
{"material": "amorphous B₀.₆Ba₀.₄O₁.₁₁N₀.₁₂ on Si", "family": "amorphous insulators on silicon, germanium and other cubic channels", "design": {"channel": "Si", "host": "B", "guest": "Ba", "share": 0.4, "nitrogen": 0.1}, "what": "one cell of amorphous B₀.₆Ba₀.₄O₁.₁₁N₀.₁₂", "formula": "Ba20B30N6O56", "method": "Quenched from the melt with the learned potential PET-MAD, which also gave the vibrations, and relaxed with its cell in r²SCAN (our DFT code). The gap with vibrations is from one snapshot, so its difference from the gap at rest is noisy. A gap is at Γ. It passes over one filled level for every 20 anions, and up to as many empty ones that are spread over fewer than ten atoms. The optical permittivity is from r²SCAN in VASP.", "check_against_measurements": {"summary": "This method failed its check, against internal photoemission from one group on 12 channels and photoemission from seven groups on silicon. Between channels, a change in the insulator's conduction edge over the channel's valence edge was 0.68 eV off (root mean square), where 0.5 was allowed and predicting no change gives 0.70. A change of insulator was 0.69 eV off for electrons, against 0.64, and 0.87 for holes, against 0.92. Without silica, both were about twice as far off as predicting no change. Against internal photoemission, the conduction edges of insulators other than silica lay 0.5 eV too low on silicon, on average, and 0.5 eV too high on germanium. Barriers for holes were 0.7 eV too high on average, and Al₂O₃'s and HfO₂'s on silicon 0.9 to 2.3 eV too high. Nine of the alloy channels weren't compared, SiGe among them. The channel's gap, which the barrier for electrons subtracts, is unchecked, as are the density, the permittivity and the bonds.", "properties": {}}, "caveats": ["By our own rule, a cell is partly crystallised if its cations' strongest Bragg peak is over half a perfect crystal's. Glassy ones have 0.15 to 0.4 of it, and some lie between.", "The hybrid's gaps of these glasses can miss those of real films by about 2 eV either way. Silica's is 9.9 eV against a measured 8.9 (Afanas'ev and Stesmans, 2000)."], "quench_ps": 14.1, "partly_crystallised": false, "density_g_cm3": 3.718, "optical_permittivity_zz": 2.722, "gap_ev": {"r2scan": 3.744, "hse06": 4.67, "dielectric_dependent_pbe0": 6.407, "dielectric_dependent_pbe0_with_vibrations": 6.213}, "cations": {"B": {"anions_around": 2.7, "median_bond_angstrom": 1.362}, "Ba": {"anions_around": 6.85, "median_bond_angstrom": 2.765}}, "largest_force_left_ev_angstrom": 0.722, "structure_from_learned_potential": {"lattice_angstrom": [[12.699, 0.0, 0.0], [0.0, 12.699, 0.0], [0.0, 0.0, 12.699]], "sites_fractional": [["Ba", 0.808, 0.0386, 0.0081], ["B", 0.6148, 0.2825, 0.4731], ["B", 0.2929, 0.7937, 0.4033], ["B", 0.2206, 0.3647, 0.7292], ["B", 0.6813, 0.0966, 0.7485], ["O", 0.3836, 0.5104, 0.3698], ["O", 0.9124, 0.7566, 0.822], ["O", 0.8896, 0.1898, 0.3518], ["B", 0.9596, 0.5608, 0.9826], ["N", 0.3836, 0.022, 0.3669], ["O", 0.1433, 0.3022, 0.7243], ["Ba", 0.7457, 0.7613, 0.1633], ["B", 0.412, 0.5129, 0.2644], ["O", 0.2003, 0.7659, 0.1606], ["O", 0.447, 0.1586, 0.6775], ["O", 0.9944, 0.2327, 0.5151], ["O", 0.6708, 0.4879, 0.7778], ["O", 0.0518, 0.9564, 0.7445], ["O", 0.228, 0.0093, 0.2596], ["B", 0.5109, 0.6683, 0.6997], ["Ba", 0.2001, 0.1135, 0.4594], ["B", 0.8367, 0.5823, 0.3797], ["B", 0.3277, 0.4321, 0.108], ["B", 0.6982, 0.2594, 0.1678], ["O", 0.5264, 0.5184, 0.2614], ["O", 0.4855, 0.5834, 0.6402], ["Ba", 0.2815, 0.6548, 0.6361], ["O", 0.2252, 0.2715, 0.3256], ["Ba", 0.714, 0.455, 0.9745], ["B", 0.9424, 0.2112, 0.4329], ["O", 0.698, 0.7585, 0.5437], ["B", 0.1504, 0.9403, 0.7003], ["O", 0.8667, 0.6024, 0.9306], ["O", 0.4057, 0.3508, 0.0912], ["O", 0.7827, 0.6419, 0.768], ["O", 0.71, 0.3578, 0.165], ["Ba", 0.5023, 0.3799, 0.7273], ["N", 0.3222, 0.8436, 0.2988], ["Ba", 0.9101, 0.7168, 0.6002], ["O", 0.9534, 0.7229, 0.195], ["B", 0.3122, 0.9602, 0.3038], ["O", 0.5522, 0.9855, 0.4729], ["B", 0.0353, 0.1174, 0.0086], ["B", 0.5245, 0.1085, 0.0087], ["Ba", 0.9727, 0.1347, 0.7282], ["O", 0.8405, 0.5489, 0.4813], ["O", 0.0591, 0.3601, 0.2985], ["N", 0.3502, 0.5208, 0.1738], ["B", 0.4718, 0.0007, 0.4179], ["B", 0.6909, 0.7984, 0.4525], ["O", 0.9167, 0.3783, 0.8027], ["O", 0.2098, 0.8545, 0.7348], ["O", 0.0337, 0.0096, 0.0168], ["O", 0.8812, 0.9278, 0.528], ["O", 0.5912, 0.0314, 0.7201], ["B", 0.9436, 0.4522, 0.7427], ["Ba", 0.3865, 0.9382, 0.6452], ["O", 0.6327, 0.1955, 0.7318], ["O", 0.833, 0.9531, 0.1824], ["O", 0.6469, 0.2106, 0.4146], ["O", 0.9404, 0.5864, 0.3262], ["O", 0.2044, 0.4596, 0.3388], ["N", 0.6075, 0.5976, 0.0903], ["O", 0.2315, 0.4092, 0.0682], ["Ba", 0.7309, 0.0357, 0.3354], ["Ba", 0.087, 0.3544, 0.9342], ["O", 0.6848, 0.8337, 0.3605], ["B", 0.2835, 0.4878, 0.4119], ["B", 0.4709, 0.3081, 0.0163], ["B", 0.0998, 0.7224, 0.4226], ["O", 0.6053, 0.6647, 0.7609], ["O", 0.4686, 0.1915, 0.0323], ["O", 0.7744, 0.0645, 0.7781], ["Ba", 0.4174, 0.732, 0.1174], ["O", 0.1906, 0.0116, 0.6287], ["O", 0.9794, 0.524, 0.684], ["B", 0.9621, 0.69, 0.293], ["Ba", 0.6126, 0.5549, 0.4686], ["B", 0.957, 0.962, 0.4744], ["Ba", 0.1247, 0.5678, 0.163], ["O", 0.5562, 0.8607, 0.0958], ["O", 0.0283, 0.0001, 0.4166], ["O", 0.2932, 0.4294, 0.7469], ["Ba", 0.04, 0.4683, 0.4884], ["N", 0.5729, 0.0226, 0.9918], ["O", 0.0869, 0.1829, 0.081], ["O", 0.0541, 0.6051, 0.9683], ["O", 0.9757, 0.1696, 0.9331], ["O", 0.9427, 0.4704, 0.0414], ["O", 0.3329, 0.8002, 0.4977], ["B", 0.5723, 0.5514, 0.1728], ["B", 0.2289, 0.7842, 0.2596], ["B", 0.6839, 0.5898, 0.768], ["Ba", 0.9328, 0.2994, 0.174], ["O", 0.6906, 0.8743, 0.9649], ["O", 0.0954, 0.679, 0.5184], ["O", 0.5289, 0.3493, 0.9425], ["O", 0.2584, 0.4949, 0.5119], ["N", 0.1951, 0.7401, 0.3623], ["O", 0.4587, 0.7603, 0.707], ["B", 0.1642, 0.3572, 0.3187], ["B", 0.6048, 0.9137, 0.0179], ["O", 0.7061, 0.1612, 0.1616], ["O", 0.5848, 0.3596, 0.5292], ["B", 0.5414, 0.1331, 0.7037], ["Ba", 0.0825, 0.8302, 0.8982], ["B", 0.8596, 0.669, 0.8435], ["Ba", 0.2748, 0.1797, 0.1579], ["Ba", 0.0275, 0.925, 0.2107], ["Ba", 0.6883, 0.8522, 0.7645], ["O", 0.752, 0.6159, 0.3275], ["O", 0.0036, 0.7559, 0.3732]]}, "structure_after_r2scan": {"lattice_angstrom": [[12.256, 0.329, 0.373], [0.329, 12.31, -0.524], [0.373, -0.524, 12.035]], "sites_fractional": [["Ba", 0.8318, 0.0085, 0.9714], ["B", 0.6417, 0.2965, 0.4543], ["B", 0.2952, 0.7762, 0.4132], ["B", 0.2417, 0.3958, 0.6222], ["B", 0.6393, 0.1189, 0.7381], ["O", 0.413, 0.4893, 0.3817], ["O", 0.8965, 0.7756, 0.892], ["O", 0.9228, 0.1636, 0.3292], ["B", 0.9625, 0.5592, 0.9866], ["N", 0.4465, 0.9713, 0.4055], ["O", 0.1633, 0.3331, 0.5865], ["Ba", 0.7553, 0.7562, 0.1459], ["B", 0.4344, 0.5002, 0.2676], ["O", 0.2161, 0.7724, 0.1535], ["O", 0.407, 0.1681, 0.6379], ["O", 0.9268, 0.2464, 0.5272], ["O", 0.6752, 0.5064, 0.7698], ["O", 0.9893, 0.9558, 0.803], ["O", 0.3021, 0.0139, 0.2825], ["B", 0.4761, 0.6791, 0.7477], ["Ba", 0.2659, 0.1445, 0.476], ["B", 0.8434, 0.5567, 0.3285], ["B", 0.3554, 0.4399, 0.0807], ["B", 0.6635, 0.229, 0.1184], ["O", 0.5497, 0.518, 0.2553], ["O", 0.4719, 0.6066, 0.6576], ["Ba", 0.2525, 0.6531, 0.6625], ["O", 0.2676, 0.2688, 0.3162], ["Ba", 0.7365, 0.4179, 0.9439], ["B", 0.9215, 0.2034, 0.4294], ["O", 0.7515, 0.763, 0.5603], ["B", 0.0938, 0.9475, 0.7547], ["O", 0.8591, 0.5986, 0.948], ["O", 0.4057, 0.3295, 0.065], ["O", 0.7566, 0.68, 0.8109], ["O", 0.714, 0.3154, 0.1274], ["Ba", 0.4892, 0.4029, 0.7137], ["N", 0.3436, 0.8189, 0.3093], ["Ba", 0.941, 0.778, 0.6661], ["O", 0.9649, 0.7413, 0.1974], ["B", 0.3653, 0.9365, 0.3257], ["O", 0.5359, 0.8792, 0.5659], ["B", 0.047, 0.1415, 0.005], ["B", 0.4772, 0.0672, 0.9593], ["Ba", 0.9442, 0.1519, 0.7323], ["O", 0.8429, 0.4539, 0.3582], ["O", 0.1043, 0.3681, 0.265], ["N", 0.367, 0.5047, 0.1813], ["B", 0.4907, 0.9157, 0.4838], ["B", 0.7432, 0.8142, 0.4731], ["O", 0.926, 0.3842, 0.7902], ["O", 0.1538, 0.8468, 0.7604], ["O", 0.0552, 0.0398, 0.0489], ["O", 0.9299, 0.9709, 0.5712], ["O", 0.5372, 0.0623, 0.7415], ["B", 0.9338, 0.4698, 0.7406], ["Ba", 0.3357, 0.9411, 0.6959], ["O", 0.6027, 0.2014, 0.6716], ["O", 0.8223, 0.9568, 0.1648], ["O", 0.6708, 0.2132, 0.391], ["O", 0.9521, 0.5991, 0.3203], ["O", 0.223, 0.4549, 0.3813], ["N", 0.6186, 0.5873, 0.0664], ["O", 0.2866, 0.4691, 0.0036], ["Ba", 0.6461, 0.023, 0.2825], ["Ba", 0.1363, 0.378, 0.8949], ["O", 0.7368, 0.8637, 0.3868], ["B", 0.3196, 0.4551, 0.4333], ["B", 0.4679, 0.2822, 0.9739], ["B", 0.098, 0.7234, 0.4296], ["O", 0.5687, 0.676, 0.8137], ["O", 0.4404, 0.167, 0.9533], ["O", 0.7311, 0.0891, 0.7782], ["Ba", 0.4288, 0.7196, 0.0644], ["O", 0.1411, 0.0336, 0.709], ["O", 0.9512, 0.5512, 0.6874], ["B", 0.9659, 0.7089, 0.2992], ["Ba", 0.6129, 0.5805, 0.4667], ["B", 0.0122, 0.9928, 0.5118], ["Ba", 0.1417, 0.5619, 0.1663], ["O", 0.5533, 0.8729, 0.1323], ["O", 0.0901, 0.0198, 0.4495], ["O", 0.2597, 0.438, 0.7264], ["Ba", 0.0133, 0.4562, 0.4792], ["N", 0.4924, 0.9646, 0.9701], ["O", 0.1273, 0.2158, 0.0224], ["O", 0.0578, 0.6028, 0.9582], ["O", 0.9521, 0.1798, 0.9592], ["O", 0.9562, 0.4701, 0.0449], ["O", 0.318, 0.7884, 0.5192], ["B", 0.5899, 0.5479, 0.1581], ["B", 0.2428, 0.7799, 0.2601], ["B", 0.6677, 0.6119, 0.7971], ["Ba", 0.9288, 0.3144, 0.1752], ["O", 0.6736, 0.874, 0.9695], ["O", 0.0918, 0.6754, 0.5255], ["O", 0.5403, 0.3229, 0.9075], ["O", 0.3249, 0.4313, 0.5409], ["N", 0.1972, 0.7299, 0.3605], ["O", 0.3997, 0.7608, 0.7832], ["B", 0.1992, 0.3571, 0.3148], ["B", 0.5781, 0.9042, 0.0284], ["O", 0.6193, 0.1392, 0.105], ["O", 0.6097, 0.3817, 0.5162], ["B", 0.502, 0.1467, 0.6748], ["Ba", 0.0831, 0.8165, 0.9684], ["B", 0.8404, 0.6865, 0.8846], ["Ba", 0.2799, 0.147, 0.1339], ["Ba", 0.9975, 0.9578, 0.2465], ["Ba", 0.6337, 0.8698, 0.7637], ["O", 0.7577, 0.6255, 0.3147], ["O", 0.9999, 0.773, 0.3915]]}, "run_times": ["r²SCAN and HSE06 on the channel's crystal in our DFT code (8 atoms): 26 s on 16 vCPUs (Intel Xeon).", "melt, quench and vibrations of the glass with PET-MAD, 6 runs (112 atoms): 2,874 to 3,070 s each on 4 vCPUs (AMD EPYC).", "r²SCAN relaxation of the glass in our DFT code, 6 runs (112 atoms): 888 to 1,437 s each on 16 vCPUs (Intel Xeon).", "levels of the glass in our DFT code, once with HSE06 and twice with dielectric-dependent PBE0, 6 runs (112 atoms): 399 to 1,462 s each on 16 vCPUs (Intel Xeon).", "melt and quench of the insulator on the channel with PET-MAD, 10 runs (233 atoms): 581 to 1,545 s each on 16 vCPUs (AMD EPYC, Intel Xeon).", "r²SCAN relaxation of the stack in our DFT code, 10 runs (233 atoms): 150 to 557 s each on 16 vCPUs (AMD EPYC, Intel Xeon)."]}